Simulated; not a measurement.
{"formula": "Rb2KSbSe4", "space_group": "I-42m", "property": "Bader charges", "method": {"name": "r²SCAN+rVV10, with Bader's analysis of the density", "program": "our DFT code", "known_error": "In our tests on over 100 crystals, our DFT code's and VASP's mean charges of an element differed by 0.01 e in the median, and by about 0.3 e at most, in perchlorates, where our DFT code's match a calculation with all the electrons."}, "notes": ["A Bader charge is not an oxidation state: in a salt it's usually smaller, and in an alloy it also counts how the atoms share the space.", "Our own script averages the atoms' charges, and gives any maximum of the density on a bond between two like atoms of a non-metal or metalloid to those atoms.", "The values leave out spin–orbit coupling.", "The remaining notes are on the crystal's structure and ground state.", "The gap in r²SCAN+rVV10 is typically 20 to 30% too narrow, by our tests."], "structure": {"cell": {"a": 8.217, "c": 7.946}, "sites": [["Rb", "4c", 0, 0.5, 0], ["K", "2a", 0, 0, 0], ["Sb", "2b", 0, 0, 0.5], ["Se", "8i", 0.175, 0.175, 0.3157]], "relaxed_in": "r²SCAN+rVV10", "starting_structure": "a calculated one from the Alexandria database"}, "values": {"mean_charges_e": {"Rb": 0.8, "K": 0.81, "Sb": 1.17, "Se": -0.9}, "mean_basin_volumes_Å3": {"Rb": 28.3, "K": 22.7, "Sb": 22.4, "Se": 41.6}}, "ground_state": {"method": "r²SCAN+rVV10", "program": "our DFT code", "energy_above_hull_meV_per_atom": 8, "magnetic_order": "none"}, "run_times": {"this_property": ["Our DFT code, r²SCAN+rVV10 single point with Bader charges (8 atoms, 192 k-points): 39 s on 4 vCPUs (Intel Xeon)."]}}